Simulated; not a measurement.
{"formula": "Li3TlRh2O6", "space_group": "C2/m", "property": "electric field gradients and quadrupole couplings", "method": {"name": "r²SCAN", "program": "dft", "known_error": "In our tests on 74 crystals, 83 quadrupole couplings of various elements lay typically 10% from the measured ones, and within 25% four times in five, though small ones can be far off."}, "notes": ["The gradients are for atoms at rest. Vzz is the tensor's principal value of largest size. A coupling is the size of eQVzz/h, for the isotope's tabulated quadrupole moment Q (Stone, IAEA, INDC(NDS)-0833, 2021). A site's number counts its element's sites in the structure's order.", "Spin–orbit coupling is left out, which can move the gradients at and beside Tl. In our tests it moved some heavy elements' by next to nothing, and Bi's in Bi₂Se₃ by over half.", "We haven't compared a gradient at Tl with measurement, so the known error doesn't cover it.", "The remaining notes are on the crystal's structure and ground state.", "In our tests on compounds of Rh, Ir, Pd, Pt or Au with oxygen or a halogen, the gap in r²SCAN was typically 30 to 50% narrower than HSE06's, which may itself be too wide."], "structure": {"cell": {"a": 5.401, "b": 9.533, "c": 5.073, "beta": 108.33}, "sites": [["Li", "2a", 0, 0, 0], ["Li", "4g", 0, 0.3078, 0], ["Tl", "2d", 0, 0.5, 0.5], ["Rh", "4h", 0, 0.1661, 0.5], ["O", "4i", 0.2048, 0, 0.7325], ["O", "8j", 0.2471, 0.3194, 0.733]], "relaxed_in": "r²SCAN", "starting_structure": "a calculated one from the Alexandria database"}, "values": {"sites": {"Li1": {"Vzz_1e21_V_per_m2": -0.27, "asymmetry": 0.46, "Vzz_axis": "towards a neighbouring O", "isotope": "7Li", "quadrupole_coupling_size_MHz": 0.265, "highest_NQR_line_MHz": 0.137}, "Li2": {"Vzz_1e21_V_per_m2": -0.099, "asymmetry": 0.0, "Vzz_axis": "at 47° to its shortest bond (to O)", "isotope": "7Li", "quadrupole_coupling_size_MHz": 0.096, "highest_NQR_line_MHz": 0.048}, "Tl": {"Vzz_1e21_V_per_m2": 14.2, "asymmetry": 0.02}, "Rh": {"Vzz_1e21_V_per_m2": 0.44, "asymmetry": 0.76}, "O1": {"Vzz_1e21_V_per_m2": 4.36, "asymmetry": 0.58, "isotope": "17O", "quadrupole_coupling_size_MHz": 2.7, "highest_NQR_line_MHz": 0.766}, "O2": {"Vzz_1e21_V_per_m2": 4.13, "asymmetry": 0.76, "isotope": "17O", "quadrupole_coupling_size_MHz": 2.55, "highest_NQR_line_MHz": 0.703}}}, "ground_state": {"method": "r²SCAN", "program": "dft", "energy_above_hull_meV_per_atom": 48, "magnetic_order": "none"}, "run_times": {"this_property": ["r²SCAN single point with electric field gradients (12 atoms, 336 k-points): 16 s on 4 vCPUs (Intel Xeon)."]}}